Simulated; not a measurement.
{"formula": "Na2Tl2CoF6", "space_group": "C2/m", "property": "Bader charges", "method": {"name": "r²SCAN+U (U = 2.3 eV on Co), with Bader's analysis of the density", "program": "our DFT code", "known_error": "In our tests on over 100 crystals, our DFT code's and VASP's mean charges of an element differed by 0.01 e in the median, and by about 0.3 e at most, in perchlorates, where our DFT code's match a calculation with all the electrons."}, "notes": ["A Bader charge is not an oxidation state: in a salt it's usually smaller, and in an alloy it also counts how the atoms share the space.", "Our own script averages the atoms' charges, and gives any maximum of the density on a bond between two like atoms of a non-metal or metalloid to those atoms.", "The values leave out spin–orbit coupling.", "The remaining notes are on the crystal's structure and ground state.", "In our tests on five chlorides and bromides, the gap in r²SCAN with a U was up to 1.5 eV too narrow. We have tested no fluoride, whose gap may be several eV too narrow.", "With spin–orbit coupling a gap in r²SCAN+U is usually too narrow, so it needn't be nearer the real one than the gap without.", "r²SCAN+U can choose the wrong magnetic order, or give one to a crystal that really has none."], "caution": "The crystal's structure or ground state is in some doubt; see the notes after the results.", "structure": {"cell": {"a": 5.853, "b": 9.81, "c": 6.511, "beta": 107.15}, "sites": [["Na", "4g", 0, 0.3383, 0], ["Tl", "4h", 0, 0.1751, 0.5], ["Co", "2a", 0, 0, 0], ["F", "4i", 0.2325, 0, 0.812], ["F", "8j", 0.2083, 0.1531, 0.177]], "relaxed_in": "r²SCAN+U (U = 2.3 eV on Co)", "starting_structure": "a calculated one from the Alexandria database"}, "values": {"mean_charges_e": {"Na": 0.9, "Tl": 0.83, "Co": 1.52, "F": -0.83}, "mean_basin_volumes_Å3": {"Na": 8.1, "Tl": 27.3, "Co": 9.3, "F": 15.6}}, "ground_state": {"method": "r²SCAN+U", "program": "our DFT code", "energy_above_hull_meV_per_atom": 51, "magnetic_order": "ferromagnetic", "kind_of_order_is_decided_in_this_method": false}, "notes_on_the_results": {"notes": ["The basins leave out 3% of the cell, where the density is under 0.001 electrons per bohr³.", "The remaining notes are on the crystal's structure and ground state.", "The magnetic order is undecided, since the lowest states are too close to rank with confidence.", "The gap depends on the order: in r²SCAN+U and on the same k-points, another state, with opposed spins and no net moment, has a gap that is 0.09 eV wider."]}, "run_times": {"this_property": ["Our DFT code, r²SCAN+U single point with Bader charges (11 atoms, 240 k-points, spin-polarised): 48 s on 16 vCPUs (Intel Xeon)."]}}